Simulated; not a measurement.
{"molecule": "WCl4(OiPr)2", "what": "How tetrachlorodiisopropoxotungsten ionises, takes up an electron and breaks into ions, in the gas", "formula": "C6H14Cl4O2W", "ligands": {"OiPr": "isopropoxo"}, "about": "Each species is calculated as one molecule in vacuum, in its lowest form found. Molecules are chosen to fill series, and some have never been made.", "series": ["The ions of WCl4X2, in the gas", "The ions of WCl₆₋ₙ(OiPr)ₙ, in the gas", "Ions by the loss of Cl from WCl4X2, in the gas", "Ions by the loss of Cl from WCl₆₋ₙ(OiPr)ₙ, in the gas", "Ions by the loss of X from WCl4X2, in the gas"], "method": {"program": "PySCF 2.15.1, with density fitting. Our own code converges most of its orbitals, by direct minimisation, moves the atoms, and does some of its sums in a faster order.", "structures": "Relaxed in ωB97X-D3(BJ) and def2-TZVP (def2-SVP on C and H past 12 atoms), with core potentials beyond Kr, and with diffuse s and p functions for an anion. Differences of its forces gave the harmonic vibrations. Hirshfeld's charges and spins rest on spherical, spin-restricted Hartree–Fock atoms in their ground configurations, with fractional fillings.", "search": "A neutral's shapes, conformers and spins were searched with the learned potential OrbMol-v2, and then with DFT. Each ion was relaxed in its likely spins, first in def2-SVP, from the neutral's structure, from forms that the potential proposed and, with up to 8 atoms, from stretched and bent ones. It's the lowest form that any start reached, even if its bonds changed. Other isomers weren't searched for, and may lie lower.", "energies": "Differences of single points on those structures, with all electrons and scalar relativity (X2C), in x2c-TZVPPall with diffuse s, p and d functions (on H, x2c-TZVPall with a diffuse s). Each electronic state is the lowest found in ωB97X-D3(BJ), and the other methods start from it. Open shells are unrestricted, and so is a singlet where that was found to lower it. The main method is ωB97M-V, whose VV10 term is added after convergence, and B2GP-PLYP is a double hybrid. Each species has the spin that is lowest in ωB97M-V, unless all three other functionals put another lower. PBE0, and r²SCAN more so, tend to spread a hole or an extra electron too widely, which makes such ions too stable. An anion counts only if it holds its electron, in ωB97M-V and at its own structure, since the energy of one that doesn't depends on the basis.", "shared_terms": "Every method's value includes the same spin–orbit shift, from two-component X2C with Boettger's screening, in a split-valence basis, with 30% exact and 70% non-collinear Slater exchange, whose spin part is scaled where a transition metal's spin would otherwise change. In tests that scaling itself lowered a state by up to 0.14 eV (2% of an ionisation energy), and which states had it isn't recorded. The shift can also miss much of a degenerate level's lowering, which matters most in small radicals of heavy metals. Adiabatic values and thresholds are for 0 K, with the same unscaled zero-point energies. Vertical ones have none. An affinity is positive where the anion lies below the neutral.", "neutrals_whose_search_was_refined_in_PBE0-D3(BJ)_in_dft": ["WCl4(OiPr)2", "WCl3(OiPr)2", "WCl4(OiPr)", "OiPr"]}, "checks_against_measurements": ["On 24 measured vertical ionisation energies of transition metals' compounds (d⁰ and d¹⁰ halides and oxides, metallocenes and two carbonyls), ωB97M-V is off by a mean of 0.22 eV (2.3%), which passes the limit of 5% that was set beforehand, as do its trends. It had no case like this one, so this counts as unchecked.", "On 23 measured adiabatic ionisation energies of transition metals' compounds (small oxides, carbonyls, Cp compounds and three monofluorides), ωB97M-V is off by a mean of 0.22 eV (2.9%), which passes the limit of 5% that was set beforehand, as do its trends. It had no case like this one, so this counts as unchecked.", "On 36 measured adiabatic electron affinities of transition metals' compounds (mostly oxides and carbonyls, with only two halides), ωB97M-V is off by a mean of 0.20 eV (9.8%), which passes the limit of 12% that was set beforehand, as do its trends. It had no case like this one, so this counts as unchecked.", "On 14 measured vertical detachment energies (two thirds of them of metal halides' closed-shell anions), ωB97M-V is off by a mean of 0.13 eV (2.7%), but that is too few to judge. It gave no value for 1 more. Its mean signed error is -2.0%, and its largest is 0.22 eV. Its differences between related molecules are 17% off, and 5 of the 5 that are clearly not zero have the right sign. The other methods' mean errors are PBE0-D3(BJ) 11.1% on 14, r²SCAN-D4 15.0% on 14, B2GP-PLYP-D3(BJ) 5.4% on 14, CCSD(T) 1.2% on 14.", "On 16 measured thresholds of dissociative ionisation (of halomethanes, three hydrides and three carbonyls), ωB97M-V is off by a mean of 0.25 eV (2.1%), which passes the limit of 3% that was set beforehand, as do its trends. It had no case like this one, so this counts as unchecked.", "Vertical affinities and the other thresholds have no check of their own."], "check_of_the_search": "120 of these molecules, of up to 25 atoms, were drawn at random and calculated again from other starts, with twice the search. Of 63 main-group ones, 59 kept their ionisation energies and adiabatic affinity within 0.05 eV (about 0.5% of an ionisation energy), and in 1 a value changed by over 0.2 eV or only one search found the ion. Of 57 with a transition metal, 54 kept their ionisation energies and adiabatic affinity within 0.05 eV (about 0.5% of an ionisation energy), and in none a value changed by over 0.2 eV or only one search found the ion.", "check_in_a_second_code": "Psi4 1.11 repeated ωB97M-V's single points for 56 small molecules drawn at random, from its own first guess and with no search for the electronic state. Of 99 adiabatic ionisation energies and affinities, 88 agree within 0.02 eV (about 0.2% of an ionisation energy, or 1% of an affinity), and 9 differ by over 0.1 eV. In 8 of those Psi4's total energies are the higher, as they would be if it stopped in a higher state. The median difference is 0.3 meV. ", "doubts": ["Some of these results are doubtful; see the notes after them."], "ionisation": {"vertical_ionisation_energy": {"eV": {"ωB97M-V": 10.31, "PBE0-D3(BJ)": 9.84, "r²SCAN-D4": 9.53, "B2GP-PLYP-D3(BJ)": 10.11}, "agreement": "They agree on its sign, and span 0.78 eV (8% of ωB97M-V's).", "of_which_eV": {"spin–orbit": -0.01}}, "adiabatic_ionisation_energy": {"eV": {"ωB97M-V": 9.2, "PBE0-D3(BJ)": 9.02, "r²SCAN-D4": 9.01, "B2GP-PLYP-D3(BJ)": 9.11}, "agreement": "They agree on its sign, and span 0.19 eV (2% of ωB97M-V's).", "of_which_eV": {"zero-point": 0.0, "spin–orbit": -0.02}}, "the_ion's_relaxation_from_the_neutral's_structure_in_ωB97M-V_eV": -1.11, "the_orbital_that_is_emptied_in_ωB97M-V": {"percent_on": {"Cl 3p": 100}, "rms_radius_Å": 2.2, "without_that_electron_it_is_a": "doublet"}}, "attachment": {"vertical_electron_affinity": {"eV": {"ωB97M-V": 3.34, "PBE0-D3(BJ)": 2.99, "r²SCAN-D4": 2.73, "B2GP-PLYP-D3(BJ)": 2.86}, "agreement": "They agree on its sign, and span 0.61 eV (18% of ωB97M-V's).", "of_which_eV": {"spin–orbit": 0.03}}, "adiabatic_electron_affinity": {"eV": {"ωB97M-V": 3.63, "PBE0-D3(BJ)": 3.25, "r²SCAN-D4": 3.03, "B2GP-PLYP-D3(BJ)": 3.15}, "agreement": "They agree on its sign, and span 0.60 eV (17% of ωB97M-V's).", "of_which_eV": {"zero-point": 0.03, "spin–orbit": 0.02}}, "anion's_vertical_detachment_energy": {"eV": {"ωB97M-V": 3.83, "PBE0-D3(BJ)": 3.44, "r²SCAN-D4": 3.15, "B2GP-PLYP-D3(BJ)": 3.27}, "agreement": "They agree on its sign, and span 0.68 eV (18% of ωB97M-V's).", "of_which_eV": {"spin–orbit": 0.03}}, "the_ion's_relaxation_from_the_neutral's_structure_in_ωB97M-V_eV": -0.26, "the_extra_electron's_orbital_in_the_relaxed_anion_in_ωB97M-V": {"percent_on": {"W 5d": 66, "Cl 3p": 30}, "rms_radius_Å": 1.8, "without_that_electron_it_is_a": "singlet"}}, "breaking": {"a_threshold_is": "The least energy that an electron has to bring, for two parts at rest in their lowest forms. An ion can appear later than that, since no barrier or rate of breaking is calculated, and attachment happens only at the molecule's resonances, which aren't calculated either. A negative threshold means that the step gives out energy. To break a bond into neutrals or an ion pair, an electron usually has to excite the molecule first, which can take several eV more than the energy given. Only the breaks that are listed were calculated, and another, such as one within a ligand or the loss of H2 or HX, may need less.", "breaks": [{"parts": [{"species": "WCl3(OiPr)2", "name": "trichlorodiisopropoxotungsten", "spins": {"WCl3(OiPr)2": "doublet", "WCl3(OiPr)2⁺": "singlet", "WCl3(OiPr)2⁻": "triplet"}, "in_ωB97M-V_eV": {"adiabatic ionisation energy": 7.37, "adiabatic electron affinity": 2.42}}, {"species": "Cl", "name": "chlorine atom", "spins": {"Cl": "doublet", "Cl⁺": "triplet", "Cl⁻": "singlet"}, "in_ωB97M-V_eV": {"adiabatic ionisation energy": 12.99, "adiabatic electron affinity": 3.59}}], "thresholds": [{"bond dissociation energy at 0 K": "WCl4(OiPr)2 → WCl3(OiPr)2 + Cl", "eV": {"ωB97M-V": 2.39, "PBE0-D3(BJ)": 2.64, "r²SCAN-D4": 2.93, "B2GP-PLYP-D3(BJ)": 2.82}, "agreement": "They agree on its sign, and span 0.54 eV (23% of ωB97M-V's).", "of_which_eV": {"zero-point": -0.06, "spin–orbit": -0.09}}, {"dissociative ionisation": "e⁻ + WCl4(OiPr)2 → WCl3(OiPr)2⁺ + Cl + 2 e⁻", "eV": {"ωB97M-V": 9.76, "PBE0-D3(BJ)": 9.71, "r²SCAN-D4": 9.78, "B2GP-PLYP-D3(BJ)": 9.71}, "agreement": "They agree on its sign, and span 0.07 eV (1% of ωB97M-V's).", "of_which_eV": {"zero-point": -0.04, "spin–orbit": -0.05}, "dissociation_energy_of_WCl4(OiPr)2⁺_into_these_in_ωB97M-V_eV": 0.57}, {"dissociative ionisation": "e⁻ + WCl4(OiPr)2 → WCl3(OiPr)2 + Cl⁺ + 2 e⁻", "eV": {"ωB97M-V": 15.38, "PBE0-D3(BJ)": 15.61, "r²SCAN-D4": 15.96, "B2GP-PLYP-D3(BJ)": 15.71}, "agreement": "They agree on its sign, and span 0.58 eV (4% of ωB97M-V's).", "of_which_eV": {"zero-point": -0.06, "spin–orbit": -0.07}, "dissociation_energy_of_WCl4(OiPr)2⁺_into_these_in_ωB97M-V_eV": 6.18}, {"dissociative attachment": "e⁻ + WCl4(OiPr)2 → WCl3(OiPr)2⁻ + Cl", "eV": {"ωB97M-V": -0.02, "PBE0-D3(BJ)": 0.48, "r²SCAN-D4": 0.92, "B2GP-PLYP-D3(BJ)": 0.72}, "agreement": "They leave its sign open, as one is within 0.05 eV of zero, and span 0.94 eV.", "of_which_eV": {"zero-point": -0.1, "spin–orbit": -0.11}, "dissociation_energy_of_WCl4(OiPr)2⁻_into_these_in_ωB97M-V_eV": 3.6}, {"dissociative attachment": "e⁻ + WCl4(OiPr)2 → WCl3(OiPr)2 + Cl⁻", "eV": {"ωB97M-V": -1.2, "PBE0-D3(BJ)": -0.88, "r²SCAN-D4": -0.64, "B2GP-PLYP-D3(BJ)": -0.68}, "agreement": "They agree on its sign, and span 0.56 eV (47% of ωB97M-V's).", "of_which_eV": {"zero-point": -0.06, "spin–orbit": -0.05}, "dissociation_energy_of_WCl4(OiPr)2⁻_into_these_in_ωB97M-V_eV": 2.43}, {"ion pair": "e⁻ + WCl4(OiPr)2 → WCl3(OiPr)2⁺ + Cl⁻ + e⁻", "eV": {"ωB97M-V": 6.18, "PBE0-D3(BJ)": 6.19, "r²SCAN-D4": 6.21, "B2GP-PLYP-D3(BJ)": 6.2}, "agreement": "They agree on its sign, and span 0.03 eV (0% of ωB97M-V's).", "of_which_eV": {"zero-point": -0.04, "spin–orbit": -0.01}}]}, {"parts": [{"species": "WCl4(OiPr)", "name": "tetrachloro(isopropoxo)tungsten", "spins": {"WCl4(OiPr)": "doublet", "WCl4(OiPr)⁺": "singlet", "WCl4(OiPr)⁻": "triplet"}, "in_ωB97M-V_eV": {"adiabatic ionisation energy": 8.08, "adiabatic electron affinity": 2.93}}, {"species": "OiPr", "name": "isopropoxyl radical", "spins": {"OiPr": "doublet", "OiPr⁺": "singlet", "OiPr⁻": "singlet"}, "in_ωB97M-V_eV": {"adiabatic ionisation energy, to OiPr⁺ (rearranged)": 5.56, "adiabatic electron affinity": 1.72}, "notes": ["OiPr⁺ has 1 stretched or broken C–H bond (1.89 Å) and 1 new O–H contact at a bonding distance (0.98 Å).", "In the search's def2-SVP, the lowest form with the neutral's bonds is a triplet 4.2 eV higher, which may not be a minimum."]}], "thresholds": [{"bond dissociation energy at 0 K": "WCl4(OiPr)2 → WCl4(OiPr) + OiPr", "eV": {"ωB97M-V": 2.8, "PBE0-D3(BJ)": 2.92, "r²SCAN-D4": 3.17, "B2GP-PLYP-D3(BJ)": 3.35}, "agreement": "They agree on its sign, and span 0.55 eV (20% of ωB97M-V's).", "of_which_eV": {"zero-point": -0.13, "spin–orbit": -0.05}}, {"dissociative ionisation": "e⁻ + WCl4(OiPr)2 → WCl4(OiPr)⁺ + OiPr + 2 e⁻", "eV": {"ωB97M-V": 10.87, "PBE0-D3(BJ)": 10.7, "r²SCAN-D4": 10.72, "B2GP-PLYP-D3(BJ)": 10.95}, "agreement": "They agree on its sign, and span 0.25 eV (2% of ωB97M-V's).", "of_which_eV": {"zero-point": -0.12, "spin–orbit": -0.02}, "dissociation_energy_of_WCl4(OiPr)2⁺_into_these_in_ωB97M-V_eV": 1.68}, {"dissociative ionisation": "e⁻ + WCl4(OiPr)2 → WCl4(OiPr) + OiPr⁺ (rearranged) + 2 e⁻", "eV": {"ωB97M-V": 8.36, "PBE0-D3(BJ)": 8.58, "r²SCAN-D4": 8.86, "B2GP-PLYP-D3(BJ)": 8.94}, "agreement": "They agree on its sign, and span 0.58 eV (7% of ωB97M-V's).", "of_which_eV": {"zero-point": -0.08, "spin–orbit": -0.05}, "dissociation_energy_of_WCl4(OiPr)2⁺_into_these_in_ωB97M-V_eV": -0.84}, {"dissociative attachment": "e⁻ + WCl4(OiPr)2 → WCl4(OiPr)⁻ + OiPr", "eV": {"ωB97M-V": -0.13, "PBE0-D3(BJ)": 0.23, "r²SCAN-D4": 0.63, "B2GP-PLYP-D3(BJ)": 0.71}, "agreement": "They disagree on its sign, and span 0.84 eV (646% of ωB97M-V's).", "of_which_eV": {"zero-point": -0.16, "spin–orbit": -0.04}, "dissociation_energy_of_WCl4(OiPr)2⁻_into_these_in_ωB97M-V_eV": 3.5}, {"dissociative attachment": "e⁻ + WCl4(OiPr)2 → WCl4(OiPr) + OiPr⁻", "eV": {"ωB97M-V": 1.07, "PBE0-D3(BJ)": 1.3, "r²SCAN-D4": 1.5, "B2GP-PLYP-D3(BJ)": 1.57}, "agreement": "They agree on its sign, and span 0.50 eV (47% of ωB97M-V's).", "of_which_eV": {"zero-point": -0.19, "spin–orbit": -0.05}, "dissociation_energy_of_WCl4(OiPr)2⁻_into_these_in_ωB97M-V_eV": 4.7}, {"ion pair": "e⁻ + WCl4(OiPr)2 → WCl4(OiPr)⁻ + OiPr⁺ (rearranged) + e⁻", "eV": {"ωB97M-V": 5.43, "PBE0-D3(BJ)": 5.89, "r²SCAN-D4": 6.31, "B2GP-PLYP-D3(BJ)": 6.3}, "agreement": "They agree on its sign, and span 0.88 eV (16% of ωB97M-V's).", "of_which_eV": {"zero-point": -0.11, "spin–orbit": -0.04}}]}], "notes": ["In ωB97M-V the lowest dissociative ionisation here is e⁻ + WCl4(OiPr)2 → WCl4(OiPr) + OiPr⁺ (rearranged) + 2 e⁻, at 8.36 eV. It's the lowest in the other methods too.", "Of the thresholds given, the lowest whose ion keeps its own bonds is e⁻ + WCl4(OiPr)2 → WCl3(OiPr)2⁺ + Cl + 2 e⁻, at 9.76 eV.", "In ωB97M-V the form found of WCl4(OiPr)2⁺ lies 0.84 eV above WCl4(OiPr) and OiPr⁺ (rearranged), so it's at best metastable, and a loose complex of those would be lower.", "In ωB97M-V the lowest dissociative attachment here is e⁻ + WCl4(OiPr)2 → WCl3(OiPr)2 + Cl⁻, at -1.20 eV. It's the lowest in the other methods too."]}, "structures": [{"species": "WCl4(OiPr)2", "spin": "singlet", "in_ωB97X-D3(BJ)": {"parts": [{"part": "W", "count": 1, "Hirshfeld_charge_e": 0.67}, {"part": "Cl", "count": 2, "distances_Å": {"W–Cl": 2.355}, "Hirshfeld_charge_e": -0.19}, {"part": "Cl", "count": 2, "distances_Å": {"W–Cl": 2.293}, "Hirshfeld_charge_e": -0.15}, {"part": "OiPr", "count": 2, "distances_Å": {"W–O": 1.814}, "Hirshfeld_charge_e": 0.0}], "angles_degrees": {"Cl–W–Cl": [90, 180], "Cl–W–O": [85, 95], "O–W–O": [166]}, "zero_point_energy_eV": 5.569, "atoms_Å": "W 0.000 0.000 0.000; Cl 1.723 0.803 -1.390; Cl -0.934 -1.146 -1.834; Cl -1.678 -0.781 1.353; Cl 0.908 1.113 1.787; C 3.276 -2.312 0.057; C 1.860 -2.439 -0.481; C 1.231 -3.807 -0.274; O 1.045 -1.470 0.190; H 3.654 -1.290 -0.092; H 3.938 -3.012 -0.476; H 3.304 -2.550 1.131; H 1.830 -2.161 -1.548; H 1.224 -4.071 0.795; H 1.811 -4.567 -0.819; H 0.198 -3.816 -0.651; C -2.833 2.111 -1.895; C -1.323 2.197 -1.751; C -0.788 3.607 -1.565; O -0.945 1.425 -0.605; H -3.150 2.658 -2.797; H -3.330 2.558 -1.020; H -3.152 1.063 -1.989; H -0.829 1.711 -2.609; H 0.303 3.590 -1.430; H -1.249 4.080 -0.684; H -1.024 4.214 -2.453"}}, {"species": "WCl4(OiPr)2⁺", "spin": "doublet", "⟨S²⟩_in_ωB97M-V": 0.76, "starts_relaxed": {"by the learned potential": 31, "by DFT": 3}, "in_ωB97X-D3(BJ)": {"parts": [{"part": "W", "count": 1, "Hirshfeld_charge_e": 0.68, "Hirshfeld_spin": 0.01}, {"part": "Cl", "count": 2, "distances_Å": {"W–Cl": 2.472}, "Hirshfeld_charge_e": 0.04, "Hirshfeld_spin": 0.5}, {"part": "Cl", "count": 2, "distances_Å": {"W–Cl": 2.219}, "Hirshfeld_charge_e": 0.01, "Hirshfeld_spin": 0.0}, {"part": "OiPr", "count": 2, "distances_Å": {"W–O": 1.794}, "Hirshfeld_charge_e": 0.11, "Hirshfeld_spin": 0.0}], "angles_degrees": {"Cl–W–Cl": [62, 95, 108, 157], "Cl–W–O": [84, 94], "O–W–O": [166]}, "zero_point_energy_eV": 5.564, "atoms_Å": "W 0.000 0.000 0.000; Cl 1.524 0.538 -1.870; Cl -0.500 -0.961 -2.222; Cl -1.745 -0.928 1.010; Cl 1.113 1.184 1.511; C 3.239 -2.374 0.421; C 1.890 -2.542 -0.254; C 1.170 -3.839 0.061; O 1.038 -1.451 0.187; H 3.686 -1.399 0.178; H 3.919 -3.161 0.065; H 3.142 -2.465 1.513; H 1.979 -2.399 -1.344; H 1.036 -3.956 1.147; H 1.771 -4.684 -0.306; H 0.187 -3.877 -0.431; C -2.977 2.193 -1.588; C -1.466 2.327 -1.594; C -0.941 3.710 -1.257; O -0.939 1.406 -0.602; H -3.400 2.845 -2.366; H -3.392 2.499 -0.616; H -3.285 1.159 -1.803; H -1.046 1.972 -2.551; H 0.158 3.725 -1.244; H -1.320 4.043 -0.279; H -1.285 4.421 -2.023"}}, {"species": "WCl4(OiPr)2⁻", "spin": "doublet", "⟨S²⟩_in_ωB97M-V": 0.75, "starts_relaxed": {"by the learned potential": 31, "by DFT": 3}, "in_ωB97X-D3(BJ)": {"parts": [{"part": "W", "count": 1, "Hirshfeld_charge_e": 0.55, "Hirshfeld_spin": 0.79}, {"part": "Cl", "count": 2, "distances_Å": {"W–Cl": 2.435}, "Hirshfeld_charge_e": -0.29, "Hirshfeld_spin": 0.05}, {"part": "Cl", "count": 2, "distances_Å": {"W–Cl": 2.359}, "Hirshfeld_charge_e": -0.3, "Hirshfeld_spin": 0.07}, {"part": "OiPr", "count": 2, "distances_Å": {"W–O": 1.84}, "Hirshfeld_charge_e": -0.18, "Hirshfeld_spin": -0.01}], "angles_degrees": {"Cl–W–Cl": [89, 90, 179], "Cl–W–O": [85, 95], "O–W–O": [167]}, "zero_point_energy_eV": 5.534, "atoms_Å": "W 0.000 0.000 0.000; Cl 1.778 0.822 -1.447; Cl -0.956 -1.179 -1.905; Cl -1.732 -0.806 1.385; Cl 0.944 1.147 1.834; C 3.287 -2.299 -0.056; C 1.848 -2.404 -0.542; C 1.246 -3.795 -0.387; O 1.059 -1.492 0.197; H 3.642 -1.265 -0.171; H 3.939 -2.969 -0.641; H 3.355 -2.579 1.008; H 1.791 -2.093 -1.599; H 1.269 -4.108 0.669; H 1.814 -4.527 -0.986; H 0.201 -3.787 -0.731; C -2.790 2.082 -1.995; C -1.282 2.153 -1.792; C -0.745 3.573 -1.667; O -0.958 1.447 -0.610; H -3.075 2.588 -2.933; H -3.314 2.568 -1.156; H -3.108 1.030 -2.047; H -0.773 1.636 -2.623; H 0.341 3.544 -1.494; H -1.224 4.092 -0.821; H -0.945 4.140 -2.591"}}], "notes_on_the_results": {"doubts": ["ωB97M-V lies 0.50 eV outside the other functionals' range for e⁻ + WCl4(OiPr)2 → WCl3(OiPr)2⁻ + Cl (and over 0.3 eV for the vertical electron affinity, the adiabatic electron affinity, the anion's vertical detachment energy and 3 more thresholds), so the main value is unsure. In smaller compounds of transition metals where it did so, CCSD(T) usually lay towards the others."]}, "run_times": ["ωB97X-D3(BJ) relaxations of a neutral species, with its vibrations, and its single points in four functionals and with spin–orbit coupling, and its ions at that structure, its Hartree–Fock orbitals and its dipole in small fields, in PySCF, 3 runs (16 to 27 atoms): 2,044 to 5,231 s each on 16 vCPUs (AMD EPYC, Intel Xeon).", "search over the ions' shapes, conformers and spins, with the learned potential OrbMol-v2, 4 runs (11 to 27 atoms): 86 to 301 s each on 4 vCPUs (AMD EPYC).", "ωB97X-D3(BJ) relaxations of a cation, with its vibrations, and its single points in four functionals and with spin–orbit coupling, in PySCF, 3 runs (16 to 27 atoms): 1,380 to 5,684 s each on 16 vCPUs (AMD EPYC).", "ωB97X-D3(BJ) relaxations of an anion, with its vibrations, and its single points in four functionals and with spin–orbit coupling, in PySCF, 3 runs (16 to 27 atoms): 2,996 to 7,528 s each on 16 vCPUs (AMD EPYC, Intel Xeon).", "ωB97X-D3(BJ) relaxations of a neutral species, with its vibrations, and its single points in four functionals and with spin–orbit coupling, and its ions at that structure, its Hartree–Fock orbitals and its dipole in small fields, in PySCF, 2 runs (1 to 11 atoms): 20 to 657 s each on 4 vCPUs (AMD EPYC).", "ωB97X-D3(BJ) relaxations of a cation, with its vibrations, and its single points in four functionals and with spin–orbit coupling, in PySCF, 2 runs (1 to 11 atoms): 14 to 291 s each on 4 vCPUs (AMD EPYC).", "ωB97X-D3(BJ) relaxations of an anion, with its vibrations, and its single points in four functionals and with spin–orbit coupling, in PySCF, 2 runs (1 to 11 atoms): 13 to 451 s each on 4 vCPUs (AMD EPYC)."]}